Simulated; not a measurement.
{"formula": "Sb2TeI", "space_group": "R-3m", "property": "orbital make-up of the electronic states", "method": {"name": "r²SCAN+rVV10, with Löwdin's projections of the states", "program": "our DFT code", "known_error": "In our tests on 61 crystals, our DFT code and VASP agreed within 0.05 eV on a centre and 1 point on a share nine times in ten, but another choice of orbitals often changes a share by 10 to 60% of itself, and typically moves a centre by 0.1 eV, or by 0.3 for an early metal's d and 0.7 for a metal's p."}, "notes": ["Our DFT code projects the states on free atoms' orbitals, made orthogonal by Löwdin's method, and our own script averages over energy, so counts and shares are approximate.", "A shell's centre is the mean energy of the middle 80% of its filled states, over all its element's atoms, and its marks are the means around their 10% and 90% points. Its count includes its share of the bonds, so a formally empty shell has one too.", "Energies are from the valence-band top, and states are counted down to −17 eV. A shell may have gaps between its marks, so its centre is a mean and needn't be a level. Weight in a distant band can pull a mark far out, and the centre too.", "The shares of the highest filled and the lowest empty state are means over any states that are degenerate with them. Those within 0.3 eV can differ, since a flatter band nearby can outweigh that state.", "The rest of the states lies in shells that aren't named, such as most elements' outer s, or in no orbital, as between the atoms.", "These states are calculated without spin–orbit coupling, which would split I 5p, Sb 5p and Te 5p, and could mix or swap the make-up of the band edges.", "The remaining notes are on the crystal's structure and ground state.", "The ground state's two gaps alone don't show whether spin–orbit coupling has inverted the bands.", "Without spin–orbit coupling, a narrow gap in r²SCAN+rVV10 of a compound of Sb, Te, Hg or Tl can be too wide as well as too narrow.", "With spin–orbit coupling a gap in r²SCAN+rVV10 is usually too narrow, unless the bands are inverted, so it needn't be nearer the real one than the gap without."], "caution": "The crystal's structure or ground state is in some doubt; see the notes after the results.", "structure": {"cell": {"a": 4.233, "c": 55.56}, "sites": [["Sb", "6c", 0, 0, 0.0588], ["Sb", "6c", 0, 0, 0.1807], ["Te", "6c", 0, 0, 0.305], ["I", "6c", 0, 0, 0.4293]], "relaxed_in": "r²SCAN+rVV10", "starting_structure": "a calculated one, made by putting other elements into a structure from the Materials Project or the Crystallography Open Database and relaxing it with the learned potential PET-OMat"}, "values": {"filled_shells": {"Sb 5s": {"electrons_per_atom": 1.9, "centre_eV": -9.1, "lower_mark_eV": -12.2, "upper_mark_eV": -3.1}, "Sb 5p": {"electrons_per_atom": 2.9, "centre_eV": null, "lower_mark_eV": null, "upper_mark_eV": -1.2}, "Te 5s": {"electrons_per_atom": 1.9, "centre_eV": -11.81, "lower_mark_eV": -13.1, "upper_mark_eV": -7.7}, "Te 5p": {"electrons_per_atom": 4.2, "centre_eV": -3.34, "lower_mark_eV": -6.5, "upper_mark_eV": -1.5}, "I 5p": {"electrons_per_atom": 5.2, "centre_eV": -3.24, "lower_mark_eV": -5.2, "upper_mark_eV": -1.7}}, "shares_within_0.3_eV_of_the_valence_band_top_percent": {"Sb 5p": 68, "Te 5p": 12, "Sb 5s": 10, "I 5p": 5, "Te 5s": 1, "the rest": 4}, "shares_within_0.3_eV_of_the_conduction_band_bottom_percent": {"Sb 5p": 66, "I 5p": 11, "Te 5p": 9, "Te 5s": 7, "Sb 5s": 2, "the rest": 5}, "shares_of_the_highest_filled_state_percent": {"Sb 5p": 47, "Te 5p": 29, "Sb 5s": 12, "I 5p": 4, "Te 5s": 1, "the rest": 7}, "shares_of_the_lowest_empty_state_percent": {"Sb 5p": 66, "Te 5s": 9, "I 5p": 7, "Sb 5s": 5, "Te 5p": 4, "the rest": 9}}, "ground_state": {"method": "r²SCAN+rVV10", "program": "our DFT code", "energy_above_hull_meV_per_atom": 25, "magnetic_order": "none"}, "notes_on_the_results": {"notes": ["Part of Sb 5p lies far down, among the s bands, which pull its lower mark down to −8.5 eV, and can pull its centre too, which comes out at −3.55 eV, so neither is given as a value.", "The remaining notes are on the crystal's structure and ground state.", "The crystal's relaxation moved far from the starting structure."]}, "run_times": {"this_property": ["Our DFT code, r²SCAN+rVV10 single point with density of states (8 atoms, 8×8×8 k-mesh, 15×15×15 k-mesh for the density of states): 65 s on 16 vCPUs (Intel Xeon)."]}}